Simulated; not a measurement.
{"formula": "Sr2PtZrO6", "space_group": "Fm-3m", "property": "phonon spectrum", "method": {"name": "harmonic phonons by finite displacements in r²SCAN", "program": "Our DFT code for the forces and phonopy 4.13 for the interpolation, with our own scripts for the force constants and sums", "known_error": "In our tests of r²SCAN, 11 of 136 crystals with a measured structure had an imaginary mode, and in 7 crystals whose lowest mode was at 20i to 73i cm⁻¹, VASP's lay within 9 cm⁻¹ of it."}, "notes": ["The force constants are from frozen waves at 6 distinct wavevectors, on a superlattice that is at least 16 Å across.", "The LO–TO splitting is from Born charges and ε∞ found by perturbation theory in our DFT code with r²SCAN.", "The zone's boundary is listed only where a wave doubles the cell.", "The dispersion's lines are in the reciprocal axes of the conventional cell, and run from Γ up to the wave that doubles the primitive cell. A point with * is interpolated, which is least sure for the lowest branches, and can make a real mode imaginary. At ζ = 0 the longitudinal modes have their shift for that direction.", "A negative frequency is an imaginary one.", "The values leave out spin–orbit coupling.", "The remaining notes are on the crystal's structure and ground state.", "In our tests on compounds of Rh, Ir, Pd, Pt or Au with oxygen or a halogen, the gap in r²SCAN was typically 30 to 50% narrower than HSE06's, which may itself be too wide.", "With spin–orbit coupling a gap in r²SCAN is usually too narrow, so it needn't be nearer the real one than the gap without."], "caution": "Some of these results are doubtful; see the notes after them.", "structure": {"cell": {"a": 8.078}, "sites": [["Sr", "8c", 0.25, 0.25, 0.25], ["Pt", "4a", 0, 0, 0], ["Zr", "4b", 0.5, 0.5, 0.5], ["O", "24e", 0.246, 0, 0]], "relaxed_in": "r²SCAN", "starting_structure": "a calculated one from the Alexandria database"}, "values": {"has_imaginary_modes": true, "most_imaginary_frequency_cm-1": -139, "most_imaginary_at": "Γ", "highest_frequency_cm-1": 850, "optical_frequencies_at_gamma_cm-1": [-139, -139, -139, 92, 92, 92, 101, 101, 101, 268, 268, 268, 276, 276, 276, 328, 328, 328, 348, 348, 348, 635, 635, 635, 762, 762, 847], "frequencies_at_zone_boundary_cm-1": {"X": [-125, 79, 79, 79, 79, 79, 119, 119, 165, 166, 207, 207, 220, 233, 233, 248, 248, 288, 310, 310, 345, 345, 376, 403, 635, 635, 635, 761, 802, 844], "L": [77, 77, 89, 94, 94, 108, 115, 120, 120, 127, 127, 190, 214, 223, 243, 243, 279, 279, 305, 305, 353, 353, 389, 395, 680, 680, 750, 750, 814, 843]}, "dispersion_cm-1": {"(ζ, 0, 0)": {"ζ = 0": [-139, -139, -139, 0, 0, 0, 92, 92, 101, 101, 101, 138, 268, 268, 268, 276, 276, 295, 328, 328, 348, 348, 348, 377, 635, 635, 762, 762, 799, 847], "ζ = 1/2": [-132, 52, 52, 87, 87, 91, 97, 97, 97, 97, 126, 171, 244, 245, 245, 276, 276, 279, 312, 312, 354, 354, 362, 395, 635, 635, 725, 761, 808, 845], "ζ = 1": [-125, 79, 79, 79, 79, 79, 119, 119, 165, 166, 207, 207, 220, 233, 233, 248, 248, 288, 310, 310, 345, 345, 376, 403, 635, 635, 635, 761, 802, 844]}, "(ζ, ζ, 0)": {"ζ = 0": [-139, -139, -139, 0, 0, 0, 92, 92, 101, 101, 101, 138, 268, 268, 268, 276, 276, 295, 328, 328, 348, 348, 348, 377, 635, 635, 762, 762, 799, 847], "ζ = 1/2": [66, 81, 85, 86, 93, 96, 98, 110, 121, 124, 124, 171, 228, 229, 241, 267, 270, 288, 293, 330, 337, 351, 385, 396, 635, 681, 740, 750, 810, 843], "ζ = 1": [-125, 79, 79, 79, 79, 79, 119, 119, 165, 166, 207, 207, 220, 233, 233, 248, 248, 288, 310, 310, 345, 345, 376, 403, 635, 635, 635, 761, 802, 844]}, "(ζ, ζ, ζ)": {"ζ = 0": [-139, -139, -139, 0, 0, 0, 92, 92, 101, 101, 101, 138, 268, 268, 268, 276, 276, 295, 328, 328, 348, 348, 348, 377, 635, 635, 762, 762, 799, 847], "ζ = 1/4*": [-83, -68, -68, 63, 63, 94, 97, 97, 103, 108, 108, 140, 249, 259, 259, 268, 277, 277, 316, 316, 351, 351, 367, 390, 655, 655, 756, 756, 793, 850], "ζ = 1/2": [77, 77, 89, 94, 94, 108, 115, 120, 120, 127, 127, 190, 214, 223, 243, 243, 279, 279, 305, 305, 353, 353, 389, 395, 680, 680, 750, 750, 814, 843]}}, "density_of_states": {"bin_width_cm-1": 50, "percent_of_modes": [1, 19, 12, 5, 10, 11, 11, 8, 0, 0, 0, 0, 4, 4, 2, 4, 6], "percent_imaginary": 2.7}, "mean_frequency_cm-1": null, "zero_point_energy_meV_per_atom": null, "vibrational_entropy_J_per_K_mol_atoms": null, "isochoric_heat_capacity_J_per_K_mol_atoms": null}, "ground_state": {"method": "r²SCAN", "program": "our DFT code", "energy_above_hull_meV_per_atom": 0, "magnetic_order": "none"}, "notes_on_the_results": {"notes": ["There are imaginary modes at 3 of the 6 wavevectors that were calculated. The lowest calculated mode is 139i cm⁻¹ at Γ. It has 100% of its kinetic energy on O. O moves furthest. So the crystal would distort at 0 K, unless zero-point motion prevents it. Heat can make such a structure stable, which harmonic phonons can't show.", "The optical frequencies at Γ are without the shift of the longitudinal modes, which takes none above the highest.", "The sums over the modes don't count as values, since they need every mode to be real. With every imaginary mode, which is 2.7% of all, taken as a real one of the same size, the sums over the zone give a mean frequency of 311 cm⁻¹, a zero-point energy of 57.8 meV per atom, and at 298 K an entropy of 25.2 and a heat capacity of 20.0 J/(K·mol of atoms). The lowest gap in the spectrum runs from 403 to 635 cm⁻¹."]}, "run_times": {"this_property": ["Our DFT code, r²SCAN single point (10 atoms, 256 k-points): 6 s on 4 vCPUs (AMD EPYC).", "Our DFT code, r²SCAN single point, 24 runs: from 9 s (10 atoms, 256 k-points) to 40 s (40 atoms, 64 k-points) on 16 vCPUs (AMD EPYC), summing to 10 min.", "Our DFT code, r²SCAN DFPT permittivity and Born charges with their ground state (10 atoms, 5×5×5 k-mesh, further k-points of its own for the field's response): 23 s on 4 vCPUs (AMD EPYC).", "phonopy, phonon spectrum and thermal properties from given force constants (10 atoms): 3 s on 4 vCPUs (AMD EPYC).", "phonopy, phonon density of states from given force constants (10 atoms): 3 s on 4 vCPUs (AMD EPYC).", "phonopy, phonon dispersion from given force constants (10 atoms): 2 s on 4 vCPUs (AMD EPYC).", "Together these used 2.8 vCPU-hours."]}}